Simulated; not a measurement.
{"formula": "In3GaP4", "space_group": "P-43m", "property": "doping limits", "method": {"name": "r²SCAN supercells of the charged native defects, at one k-point, corrected for their size, and set against HSE06's band edges", "program": "VASP 6.6.1, with our DFT code for the band edges and the permittivity, and pydefect 0.10.1 for the correction", "known_error": "Where two crystals' limits differed by 0.75 eV or more, the one with the lower value had reached the higher measured carrier density in 26 of 26 p-type pairs, mostly against three oxides, and 36 of 47 n-type ones, and in wide gaps the limits can be too hopeful by 0.7 eV or more."}, "notes": ["The limits are from vacancies of In, Ga and P; interstitial In, Ga and P; the antisites P on Ga, P on In, Ga on P, Ga on In, In on P and In on Ga. Net charges are in brackets, with any spin. With its electrons paired, each is taken at its usual charges, or, if it has none, at growing charges of both signs, up to one that is too great for it, and beyond 4 only as far as its ions' full charges lead. Unpaired electrons are tried where one of those states has a level for them. A listed state needn't be the defect's stable one anywhere in the gap, and at a high charge may include carriers that the host traps beside it. The supercell has 48 atoms, and its images lie 10.0 Å apart. There, at one mean-value k-point, away from Γ, VASP relaxed 57 defect structures with PBEsol, and then, with r²SCAN, each defect's best at each charge that it held. A relaxation stops, often at its first step in the second functional, once it is predicted to gain under 4 meV more in the first or 8 meV in the second, and that gain is counted. One that runs out of steps may have up to 50 meV left. The size correction (after Kumagai and Oba) uses a static permittivity of 12.5.", "A limit is the Fermi level at which the first of these native defects costs nothing, and says nothing of whether a dopant dissolves or is shallow.", "The remaining notes are on the crystal's structure and ground state.", "The gap in r²SCAN is typically 20 to 30% too narrow, by our tests."], "values": {"host_band_gap_eV": 1.57, "p_type_limit_above_valence_band_eV": -0.4, "n_type_limit_below_conduction_band_eV": -0.63, "growth_for_these_limits": "the best for each doping"}, "structure": {"cell": {"a": 5.792}, "sites": [["In", "3c", 0, 0.5, 0.5], ["Ga", "1a", 0, 0, 0], ["P", "4e", 0.2388, 0.2388, 0.2388]], "relaxed_in": "r²SCAN", "starting_structure": "a calculated one from the Alexandria database"}, "ground_state": {"method": "r²SCAN", "program": "our DFT code", "energy_above_hull_meV_per_atom": 19, "magnetic_order": "none"}, "notes_on_the_results": {"notes": ["Aligned by the mean electrostatic potential, HSE06's valence-band top lies 0.24 eV below r²SCAN's, and its conduction-band bottom 0.11 eV above r²SCAN's, whose gap is 1.22 eV with the supercell's settings. The chemical potentials are bounded by the crystal's competing phases, calculated in our DFT code with r²SCAN at 0 K. Any lower form of its own formula is ignored. These energies put the crystal 19 meV per atom above its competing phases of other formulas, which is within the functional's error, so it is taken as level with them, which narrows the chemical potentials' range or fixes them.", "p-type limit: −0.40 eV, counted from the valence-band top into the gap, and so inside the band. Only with the Fermi level there would interstitial Ga (3+) and P on In (2+) cost nothing. This is with chemical potentials, counted from the elements at 0 K, of −0.34 eV for In, −0.64 eV for Ga and −0.41 eV for P, in equilibrium with solid GaP from the Materials Project and solid InP from the Materials Project.", "In that growth, with the Fermi level at the valence-band top, the formation energies, in the order in which the donors would pin it, are 1.21 eV for interstitial Ga (3+), 0.81 eV for P on In (2+), 0.85 eV for P on Ga (2+), 1.38 eV for the P vacancy (3+), 1.49 eV for interstitial In (3+), 1.56 eV for interstitial Ga (2+, spin 1/2), 2.41 eV for interstitial P (3+), 1.64 eV for the P vacancy (2+, spin 1/2), 3.29 eV for interstitial P (4+, spin 1/2), 2.08 eV for interstitial In (2+, spin 1/2), 2.66 eV for interstitial P (2+, spin 1/2), 1.57 eV for the P vacancy (+), 1.76 eV for P on In (+, spin 1/2), 1.77 eV for P on Ga (+, spin 1/2), 2.04 eV for interstitial Ga (+), 2.21 eV for interstitial P (+) and 2.55 eV for interstitial In (+). Where a defect costs more at a greater charge, by these energies it never takes that charge with the Fermi level in the gap. Interstitial Ga (3+) has 4 P at 2.41 Å.", "n-type limit: −0.63 eV, counted from the conduction-band bottom into the gap, and so inside the band. Only with the Fermi level there would the Ga vacancy (3−) and Ga on P (2−) cost nothing. This is with chemical potentials, counted from the elements at 0 K, of −0.13 eV for In, −0.43 eV for Ga and −0.62 eV for P, in equilibrium with solid GaP from the Materials Project and solid InP from the Materials Project.", "In that growth, with the Fermi level at the conduction-band bottom, the formation energies, in the order in which the acceptors would pin it, are 1.90 eV for the Ga vacancy (3−), 1.26 eV for Ga on P (2−), 2.17 eV for the In vacancy (3−), 2.49 eV for the P vacancy (3−), 3.46 eV for the P vacancy (4−, spin 1/2), 1.76 eV for In on P (2−), 2.20 eV for the P vacancy (2−, spin 1/2), 2.55 eV for the Ga vacancy (2−, spin 1/2), 2.72 eV for the In vacancy (2−, spin 1/2), 1.61 eV for Ga on P (−, spin 1/2), 5.04 eV for interstitial P (3−), 1.90 eV for In on P (−, spin 1/2), 1.95 eV for the P vacancy (−), 4.78 eV for interstitial P (2−, spin 1/2) and 3.21 eV for interstitial P (−). Where a defect costs more at a greater charge, by these energies it never takes that charge with the Fermi level in the gap. Around the Ga vacancy (3−), its 4 nearest P (at first 2.40 Å away) move about 0.1 Å inwards.", "Ga on In (2−), Ga on In (−), In on Ga (2−) and In on Ga (−) are left out, since each doesn't hold that charge here, and gives electrons to the conduction band or to distant atoms. Whether a defect holds a charge was tested only in PBEsol or r²SCAN, so a state that is left out might be held with the Fermi level between r²SCAN's band edge and HSE06's. The n-type limit lies beyond r²SCAN's own band edge, so such a state could pin the Fermi level sooner. A hole or an electron in a wide orbital that is made of a band's own states is taken to move with that band's edge from r²SCAN to HSE06. The formation energies above include that change, which is 0.24 eV for interstitial P (4+, spin 1/2)."]}, "run_times": {"this_property": ["Our DFT code, r²SCAN single point (8 atoms, 54 k-points): 4 s on 4 vCPUs (Intel Xeon 6975P-C).", "Our DFT code, HSE06 single point with band energies (8 atoms, 5×5×5 k-mesh, bands at 2 k-points): 37 s on 16 vCPUs (AMD EPYC).", "Our DFT code, r²SCAN single point with band energies (8 atoms, 5×5×5 k-mesh, bands at 4 k-points): 7 s on 4 vCPUs (AMD EPYC).", "Our DFT code, r²SCAN DFPT Γ-point phonons, permittivity and Born charges with their ground state (8 atoms, 108 k-points, 500-point k-mesh for the density and further k-points of its own for the field's response): 28 s on 16 vCPUs (AMD EPYC).", "pydefect, finite-size charge corrections, 89 runs: 2 to 3 s each on 4 vCPUs (AMD EPYC), summing to 3.1 min.", "Its runs, timed or not, include those on the perfect crystal, and any on an element, but not those behind its hull of competing phases."]}}